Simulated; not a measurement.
{"film": "amorphous In–Ga–Zn oxide (In:Ga:Zn = 3:2:1)", "defect": "one added H", "series": "Added H atoms in amorphous In–Ga–Zn oxide (In:Ga:Zn = 3:2:1), from site to site", "method": "Plane-wave PAW DFT in our DFT code, at the one k-point (¼, ¼, ¼) and at the film's own fixed lattice. r²SCAN found the structures, with the middle of a smooth cutoff at 330 eV in the searches and then at 540 eV. HSE06, DD-PBE0 and HISS are single points at those structures, at 510 eV. DD-PBE0 has 1/ε∞ = 0.267 of exact exchange, by the film's calculated ε∞, and HISS is a double range-separated hybrid. An even number of electrons was relaxed without spin, and then tested for a lower magnetic state in r²SCAN, but in the hybrids only at saddles with a narrow gap. \"HSE06, relaxed\" is no single point, but has each structure converged again in HSE06. At each charge DFT relaxed starting structures about the site, and for a full shell that stayed there a learned potential proposed more. The lowest form at the site was taken, which needn't be the lowest in the cell. Where hops were searched, it then settled, step by step, into any lower minimum that it reaches with its electrons kept, either over less than 0.2 eV or, if that minimum is no hop away, by a way no higher than its lowest hop. Values are for the settled form unless they say otherwise. H was searched throughout one sphere, of radius 3.5 Å about an O, so its forms lie at different places. At +1 it's a hydroxyl. At −1 it was searched as H⁻ on metal, and separately as a hydroxyl beside two electrons that metals trap within 4.2 Å of the H, and a level takes the lower of those in each method unless it says otherwise. That second search mostly began by drawing two metals together as the O between them made way. It had no learned potential, hops or settling, so how fast its form arises is unknown, and charge 0 wasn't started from it. A hop moves an O or H by over 1.5 Å to another site, or changes what an H is bonded to. It keeps any trapped electrons at every minimum and saddle on its way, and in r²SCAN has a barrier back of at least 0.15 eV. Its barrier is r²SCAN's highest saddle over the start, with no zero-point energy or correction for images. Where it has several, those within 0.1 eV of that one were tested too, and some lower ones, as where its prefactor is large. Its rate adds the waiting time over any of them that lengthens the wait by a quarter or more in some method. An untested one may still be the slowest. A rate is along that one way, and counts no time in any minimum but the start. A hop's end may fall further. A single hop may be undone, so these aren't the activation energies of diffusion. Climbing-image nudged elastic bands (NEBs) ran towards the likeliest neighbouring minima. A saddle was sought at each hump, and any that converged was relaxed down both sides, until saddles, or NEBs with no hump, joined the two ends, or a few rounds had run. The lowest hops found are given, with each sort of end in turn. Rates are from harmonic transition-state theory with quantum modes and no thermal expansion, times Skodje and Truhlar's tunnelling factor for a parabolic barrier. A prefactor is one saddle's rate divided by exp(−barrier/kT), so it includes the zero-point energy, which the barrier leaves out. Every method's rate has r²SCAN's prefactor, in which any other mode within 15 cm⁻¹ of zero counts as 15. The modes are the whole cell's, at the lower cutoff. Structures and charges are r²SCAN's. In, Ga and Zn count as bonded to O within 2.65, 2.35 and 2.5 Å, and to H within 2.45, 2.2 and 2.25. A bond to O is broken or made if it passes that by 0.15 Å on both sides. Coordinates are in Å from the O, the vacant site, the H or the middle of two H.", "film's_making": "The film is modelled by 8 cubic, periodic and stoichiometric cells of 174 atoms, with no surface and no hydrogen of their own. A learned potential cooled each from a melt, at 10 K/ps from 1,900 to 700 K, at no pressure. r²SCAN relaxed the cells to zero pressure, though a cube keeps a shear stress of about 1 GPa, and aged them: it put a vacancy (neutral, and +2) or a proton at each O, or a hydride beside each metal atom, relaxed, undid that and relaxed again, and kept any form that was over 0.04 eV lower with no O–O or metal–metal bond. A wider search can still find lower ones. A sputtered or ALD film isn't made so, and its structure may differ.", "known_errors": "At 34 sites r²SCAN's search was repeated with twice the effort and another seed. Of their 50 lowest barriers, 37 stayed within 0.05 eV. The rest moved by a median of 24%, and three several-fold, mostly as the defect began in another form. At the full cutoff and with opposite finite differences, 12 hops' r²SCAN prefactors moved by 0.08 of a decade (root mean square; 20%), but the harmonic approximation itself wasn't tested. Converged again in cells eight times as large, in r²SCAN at the lower cutoff, 61 barriers moved by 0.10 eV (root mean square; 12% of their mean), and most where the defect rearranges the film widely. Nine more had saddles whose filled level lay over r²SCAN's conduction edge or within 0.3 eV of it, and at least four of those ionised. Even with their electrons kept at the defect, the nine fell by 25% on average (17% in HSE06 at those structures), and two by over 75%. At the same structures, 31 r²SCAN barriers differed in VASP by 0.05 eV (root mean square; 6%). Against the RPA at the same structures, 36 barriers of defects with H were on average 12% lower in r²SCAN, and 7 to 8% in HSE06 and DD-PBE0, while HISS's scattered by 12%. For 24 of bare vacancies, the root mean square difference was 5% in HSE06 and DD-PBE0, 10% in r²SCAN and 14% in HISS. ", "lab_check": "We found no measurement of single hops in a film, or of H⁻'s, so only H⁺'s long-range diffusion was tested. For H⁺ in crystalline In₂O₃, HSE06's diffusivity at 450 °C was 6 times the measured one, within our bar of 30 times, but its activation energy was 44% (0.21 eV) too high, which misses our bar of 25%. In amorphous InGaZnO₄, HSE06's diffusivity (a geometric mean of eight cells) was off from four measured ones by a factor of 12 (from the logarithms' root mean square), within the bar of 30, being about 12 times too low at 100 °C and 19 times too high at 400. Its activation energy was 54% (0.44 eV) over the slope through those four, which misses the bar of 25%, and the other methods' were 46 to 68% over. The search was widened after the first comparison, in which HSE06 had a factor of 14 and 61%. The four are from one study, by way of a later paper's figure, of films rich in H whose ratio we took to be 1:1:1, and don't lie on one line: deuterium's slope up to 200 °C is 0.89 eV, and H's from 300 °C is 1.29. In crystalline ZnO, where we set no bar as measured slopes disagree, HSE06's diffusivity at 300 °C was about 85 times two measured ones, which traps may lower. Models of films' anneals and transistors' drift that were built on like calculations have missed their tests against measurements.", "cell": {"atoms": "In36 Ga24 Zn12 O102", "side_Å": 13.08, "film's_density_g/cm³": 6.15}, "site": "cell 2, site 113, an O that was chosen at random, apart from its cell's others", "charges": [{"charge": "+1", "start": {"hydrogen_is": "a hydroxyl", "hydrogen": [{"nearest_O_Å": 0.976, "next_O_Å": 2.0, "between_those_O_Å": 2.93, "nearest_O's_metals": "In at 2.07 Å (5 O), In at 2.14 Å (6 O)", "Bader_charge_e": 0.61}]}, "search": "21 relaxations at neighbouring places, 36 NEBs and 50 saddles", "hops": [{"hop": "the proton moves to another O", "saddles_on_the_way": 2, "H_moves_Å": [1.36], "film's_change": {"furthest_move": "Ga by 1.04 Å", "move_over_0.5_Å": "1 Ga and 1 O", "bonds_broken": "1 Ga–O", "bonds_made": "1 Ga–O"}, "saddle": {"its_unstable_mode_moves_most": "H", "hydrogen": [{"nearest_O_Å": 1.243, "next_O_Å": 1.25, "between_those_O_Å": 2.48, "nearest_O's_metals": "Ga at 1.93 Å (4 O), In at 2.12 Å (6 O), In at 2.36 Å (6 O)", "Bader_charge_e": 0.62}], "atoms_within_3.5_Å_of_the_moving_H_xyz": "H 0.00 0.00 0.00; O -0.21 1.17 0.36; O 0.32 -1.12 -0.45; In 2.00 -1.30 0.86; O -2.18 -0.01 -1.28; Ga -1.81 1.06 1.43; Zn -0.72 -0.83 -2.32; In -0.62 2.10 -1.51; O -2.01 -0.70 1.80; O 2.78 0.63 0.92; O 1.25 -0.88 2.73; In -0.33 -3.19 -0.25; O -0.20 0.87 -3.16; In -3.17 -1.34 0.10; In 0.44 3.06 1.62", "imaginary_wavenumber_cm⁻¹": 1052}, "end": {"hydrogen_is": "a hydroxyl", "hydrogen": [{"nearest_O_Å": 0.981, "next_O_Å": 2.12, "between_those_O_Å": 2.97, "nearest_O's_metals": "In at 2.18 Å (5 O), In at 2.21 Å (5 O), Zn at 2.25 Å (4 O)", "Bader_charge_e": 0.61}]}, "end_over_the_start_eV": {"r²SCAN": -0.08, "HSE06": -0.13, "DD-PBE0": -0.14, "HISS": -0.21, "HSE06, relaxed": -0.14}, "barrier_eV": {"r²SCAN": 0.25, "HSE06": 0.2, "DD-PBE0": 0.2, "HISS": 0.13, "HSE06, relaxed": 0.2}, "barrier's_range_across_methods": {"eV": 0.12, "percent_of_their_mean": 60}, "zero-point_change_eV": -0.11, "other_saddles_that_slow_it": [{"over_r²SCAN's_highest_eV": {"r²SCAN": -0.04, "HSE06": 0.05, "DD-PBE0": 0.05, "HISS": 0.14}, "imaginary_wavenumber_cm⁻¹": 110, "zero-point_change_eV": -0.03, "prefactor_THz": {"100 °C": 7.2, "250 °C": 6.7, "400 °C": 6.5}}], "rates": {"100 °C": {"prefactor_THz": 540.0, "log10_of_the_rate_per_second": {"r²SCAN": 10.0, "HSE06": 9.5, "DD-PBE0": 9.5, "HISS": 9.1, "HSE06, relaxed": 9.5}, "range_in_decades": 0.8, "H's_rate_over_D's": 1.2}, "250 °C": {"prefactor_THz": 160.0, "log10_of_the_rate_per_second": {"r²SCAN": 10.7, "HSE06": 10.4, "DD-PBE0": 10.4, "HISS": 10.2, "HSE06, relaxed": 10.5}, "range_in_decades": 0.6, "H's_rate_over_D's": 1.2}, "400 °C": {"prefactor_THz": 83.0, "log10_of_the_rate_per_second": {"r²SCAN": 11.2, "HSE06": 11.0, "DD-PBE0": 10.9, "HISS": 10.7, "HSE06, relaxed": 11.0}, "range_in_decades": 0.4, "H's_rate_over_D's": 1.2}}, "notes": ["Its rates, and H's over D's (in r²SCAN), count the other saddle given too, while the barrier and the prefactor beside them are those of r²SCAN's highest alone. A height over it is from single points at both saddles, as the search left them, with spin tested only at a narrow gap. Relaxed HSE06 takes HSE06's."]}, {"hop": "the proton moves to another O", "saddles_on_the_way": 2, "H_moves_Å": [1.65], "film's_change": {"furthest_move": "Ga by 0.96 Å", "move_over_0.5_Å": "1 Ga and 2 O", "bonds_broken": "2 In–O and 2 Ga–O", "bonds_made": "1 Ga–O"}, "saddle": {"its_unstable_mode_moves_most": "H", "hydrogen": [{"nearest_O_Å": 1.107, "next_O_Å": 1.43, "between_those_O_Å": 2.52, "nearest_O's_metals": "Ga at 1.95 Å (4 O), In at 2.20 Å (5 O), In at 2.24 Å (6 O)", "Bader_charge_e": 0.62}], "atoms_within_3.5_Å_of_the_moving_H_xyz": "H 0.00 0.00 0.00; O -0.47 0.83 -0.55; O 0.47 -0.96 0.94; Ga -2.18 0.65 0.37; In 1.70 -1.80 -0.49; O 2.58 0.14 -0.33; In 0.14 2.70 0.52; O -2.48 -1.12 0.63; O 0.29 -1.96 -2.01; O 1.12 1.70 2.08; Ga 2.47 0.68 1.41; O -1.66 1.87 1.68; In -0.99 -2.10 1.95; In -0.94 1.31 -2.65; O 1.85 2.79 -0.81; O -2.32 -0.45 -2.50", "imaginary_wavenumber_cm⁻¹": 374}, "end": {"hydrogen_is": "a hydroxyl", "hydrogen": [{"nearest_O_Å": 0.977, "next_O_Å": 2.0, "between_those_O_Å": 2.97, "nearest_O's_metals": "In at 2.11 Å (5 O), In at 2.17 Å (6 O)", "Bader_charge_e": 0.59}]}, "end_over_the_start_eV": {"r²SCAN": -0.07, "HSE06": -0.11, "DD-PBE0": -0.13, "HISS": -0.24}, "barrier_eV": {"r²SCAN": 0.47, "HSE06": 0.51, "DD-PBE0": 0.52, "HISS": 0.54, "HSE06, relaxed": 0.52}, "barrier's_range_across_methods": {"eV": 0.07, "percent_of_their_mean": 13}, "zero-point_change_eV": -0.11, "rates": {"100 °C": {"prefactor_THz": 380.0, "log10_of_the_rate_per_second": {"r²SCAN": 8.2, "HSE06": 7.7, "DD-PBE0": 7.6, "HISS": 7.3, "HSE06, relaxed": 7.5}, "range_in_decades": 0.9, "H's_rate_over_D's": 2.6}, "250 °C": {"prefactor_THz": 160.0, "log10_of_the_rate_per_second": {"r²SCAN": 9.7, "HSE06": 9.3, "DD-PBE0": 9.2, "HISS": 9.0, "HSE06, relaxed": 9.2}, "range_in_decades": 0.6, "H's_rate_over_D's": 2.0}, "400 °C": {"prefactor_THz": 100.0, "log10_of_the_rate_per_second": {"r²SCAN": 10.5, "HSE06": 10.2, "DD-PBE0": 10.1, "HISS": 10.0, "HSE06, relaxed": 10.1}, "range_in_decades": 0.5, "H's_rate_over_D's": 1.7}}, "notes": ["At the end, relaxing in HSE06 led to another structure, with a move of 0.9 Å, so that has no value."]}, {"hop": "the proton moves to another O", "saddles_on_the_way": 2, "H_moves_Å": [1.68], "film's_change": {"furthest_move": "Ga by 1.03 Å", "move_over_0.5_Å": "1 Ga, 1 Zn and 1 O", "bonds_broken": "1 Ga–O and 1 Zn–O", "bonds_made": "1 Ga–O and 1 Zn–O"}, "saddle": {"its_unstable_mode_moves_most": "H", "hydrogen": [{"nearest_O_Å": 1.115, "next_O_Å": 1.4, "between_those_O_Å": 2.47, "nearest_O's_metals": "Ga at 1.97 Å (4 O), In at 2.13 Å (5 O), In at 2.45 Å (6 O)", "Bader_charge_e": 0.6}], "atoms_within_3.5_Å_of_the_moving_H_xyz": "H 0.00 0.00 0.00; O 0.59 0.76 0.56; O -0.98 -0.51 -0.85; Ga -0.89 0.66 1.85; In 0.50 1.79 -1.30; Zn 0.52 -1.33 -2.03; O 1.53 -1.93 -0.46; O -0.97 -1.13 2.13; O -2.21 1.32 0.84; In -2.08 -1.85 0.43; Ga -2.57 0.84 -1.08; O 0.86 0.44 -2.87; O -1.49 2.33 -1.70", "imaginary_wavenumber_cm⁻¹": 569}, "end": {"hydrogen_is": "a hydroxyl", "hydrogen": [{"nearest_O_Å": 0.977, "next_O_Å": 2.02, "between_those_O_Å": 2.82, "nearest_O's_metals": "In at 2.17 Å (5 O), Ga at 2.21 Å (6 O)", "Bader_charge_e": 0.58}]}, "end_over_the_start_eV": {"r²SCAN": -0.24, "HSE06": -0.37, "DD-PBE0": -0.4, "HISS": -0.57, "HSE06, relaxed": -0.38}, "barrier_eV": {"r²SCAN": 0.61, "HSE06": 0.54, "DD-PBE0": 0.53, "HISS": 0.47, "HSE06, relaxed": 0.53}, "barrier's_range_across_methods": {"eV": 0.14, "percent_of_their_mean": 25}, "zero-point_change_eV": -0.08, "rates": {"100 °C": {"prefactor_THz": 160.0, "log10_of_the_rate_per_second": {"r²SCAN": 6.0, "HSE06": 6.9, "DD-PBE0": 7.0, "HISS": 7.8, "HSE06, relaxed": 7.0}, "range_in_decades": 1.8, "H's_rate_over_D's": 3.0}, "250 °C": {"prefactor_THz": 76.0, "log10_of_the_rate_per_second": {"r²SCAN": 8.0, "HSE06": 8.7, "DD-PBE0": 8.7, "HISS": 9.3, "HSE06, relaxed": 8.7}, "range_in_decades": 1.3, "H's_rate_over_D's": 2.3}, "400 °C": {"prefactor_THz": 51.0, "log10_of_the_rate_per_second": {"r²SCAN": 9.1, "HSE06": 9.7, "DD-PBE0": 9.7, "HISS": 10.2, "HSE06, relaxed": 9.7}, "range_in_decades": 1.0, "H's_rate_over_D's": 1.9}}}]}, {"charge": "−1", "start": {"hydrogen_is": "H on metal", "hydrogen": [{"nearest_O_Å": 2.404, "its_metals": "Ga at 1.81 Å (4 O), In at 1.95 Å (5 O)", "Bader_charge_e": -0.51}]}, "search": "22 relaxations at neighbouring places, 12 NEBs and 18 saddles", "ionising": "It can give electrons to the conduction band, as it becomes a hydroxyl. In r²SCAN the lowest such way found has its top 1.07 eV over the start. That is only an upper bound, and has no rate, since the band lies well over its true edge at this k-point.", "hops": [{"hop": "H moves among the metals", "saddles_on_the_way": 1, "H_moves_Å": [2.59], "film's_change": {"furthest_move": "O by 1.59 Å", "move_over_0.5_Å": "3 O", "bonds_broken": "1 In–O and 1 Ga–O", "bonds_made": "1 In–O and 1 Ga–O"}, "saddle": {"its_unstable_mode_moves_most": "H", "hydrogen": [{"nearest_O_Å": 1.914, "its_metals": "In at 1.68 Å (4 O), In at 1.90 Å (5 O)", "Bader_charge_e": -0.36}], "atoms_within_3.5_Å_of_the_moving_H_xyz": "H 0.00 0.00 0.00; In 0.04 -1.37 -0.97; In -1.40 1.28 -0.13; O 0.55 1.71 0.66; O 0.75 -1.76 1.20; O -1.88 -0.24 -1.62; In 1.28 0.21 2.21; O 2.05 0.36 -1.69; O -2.26 -1.16 1.08; Ga -0.93 -1.88 2.08; O -0.62 2.12 -2.04; Ga 2.44 1.76 -0.33; O 2.98 0.39 0.97; O -1.38 -2.91 -0.79; Ga 1.10 1.51 -2.80; O -2.41 1.60 1.79; Ga -2.91 -1.68 -0.88", "imaginary_wavenumber_cm⁻¹": 228}, "end": {"hydrogen_is": "H on metal", "hydrogen": [{"nearest_O_Å": 2.095, "its_metals": "In at 1.68 Å (4 O), In at 2.39 Å (6 O)", "Bader_charge_e": -0.31}]}, "end_over_the_start_eV": {"r²SCAN": 0.73, "HSE06": 0.64, "DD-PBE0": 0.62, "HISS": 0.46, "HSE06, relaxed": 0.63}, "barrier_eV": {"r²SCAN": 1.03, "HSE06": 0.98, "DD-PBE0": 0.97, "HISS": 0.87, "HSE06, relaxed": 0.99}, "barrier's_range_across_methods": {"eV": 0.16, "percent_of_their_mean": 17}, "zero-point_change_eV": 0.04, "rates": {"100 °C": {"prefactor_THz": 2.5, "log10_of_the_rate_per_second": {"r²SCAN": -1.6, "HSE06": -0.8, "DD-PBE0": -0.7, "HISS": 0.7, "HSE06, relaxed": -0.9}, "range_in_decades": 2.2, "H's_rate_over_D's": 0.9}, "250 °C": {"prefactor_THz": 4.0, "log10_of_the_rate_per_second": {"r²SCAN": 2.6, "HSE06": 3.2, "DD-PBE0": 3.3, "HISS": 4.2, "HSE06, relaxed": 3.1}, "range_in_decades": 1.6, "H's_rate_over_D's": 0.9}, "400 °C": {"prefactor_THz": 5.1, "log10_of_the_rate_per_second": {"r²SCAN": 5.0, "HSE06": 5.4, "DD-PBE0": 5.5, "HISS": 6.2, "HSE06, relaxed": 5.3}, "range_in_decades": 1.2, "H's_rate_over_D's": 1.0}}}, {"hop": "H moves among the metals", "saddles_on_the_way": 1, "H_moves_Å": [2.96], "film's_change": {"furthest_move": "O by 1.89 Å", "move_over_0.5_Å": "2 O and 1 Zn", "bonds_broken": "1 Ga–O and 1 Zn–O", "bonds_made": "1 In–O, 1 Ga–O and 1 Zn–O"}, "saddle": {"its_unstable_mode_moves_most": "H", "hydrogen": [{"nearest_O_Å": 2.196, "its_metals": "Zn at 1.60 Å (5 O), In at 1.95 Å (6 O), Ga at 2.18 Å (4 O)", "Bader_charge_e": -0.43}], "atoms_within_3.5_Å_of_the_moving_H_xyz": "H 0.00 0.00 0.00; Zn -1.17 0.11 -1.08; In 0.72 1.54 0.97; Ga 1.50 -1.50 -0.50; O -0.75 0.27 2.04; O 0.05 -1.60 -1.56; O 2.09 -0.41 0.84; O 0.00 2.17 -0.99; Ga -1.79 -1.19 1.35; O -2.70 -1.11 -0.30; O -2.58 1.64 -0.17; O -0.74 -2.62 1.57; O -1.87 -0.25 -2.89", "imaginary_wavenumber_cm⁻¹": 99}, "end": {"hydrogen_is": "H on metal", "hydrogen": [{"nearest_O_Å": 2.43, "its_metals": "Ga at 1.66 Å (4 O), Ga at 2.05 Å (4 O)", "Bader_charge_e": -0.49}]}, "end_over_the_start_eV": {"r²SCAN": -0.07, "HSE06": -0.01, "DD-PBE0": -0.01, "HISS": 0.02, "HSE06, relaxed": -0.01}, "barrier_eV": {"r²SCAN": 1.13, "HSE06": 1.21, "DD-PBE0": 1.22, "HISS": 1.31, "HSE06, relaxed": 1.18}, "barrier's_range_across_methods": {"eV": 0.18, "percent_of_their_mean": 15}, "zero-point_change_eV": -0.02, "rates": {"100 °C": {"prefactor_THz": 28.0, "log10_of_the_rate_per_second": {"r²SCAN": -1.9, "HSE06": -2.9, "DD-PBE0": -3.0, "HISS": -4.2, "HSE06, relaxed": -2.4}, "range_in_decades": 2.4, "H's_rate_over_D's": 0.9}, "250 °C": {"prefactor_THz": 31.0, "log10_of_the_rate_per_second": {"r²SCAN": 2.6, "HSE06": 1.8, "DD-PBE0": 1.7, "HISS": 0.9, "HSE06, relaxed": 2.2}, "range_in_decades": 1.7, "H's_rate_over_D's": 0.9}, "400 °C": {"prefactor_THz": 33.0, "log10_of_the_rate_per_second": {"r²SCAN": 5.0, "HSE06": 4.5, "DD-PBE0": 4.4, "HISS": 3.7, "HSE06, relaxed": 4.7}, "range_in_decades": 1.3, "H's_rate_over_D's": 1.0}}}]}], "note_on_the_runs": "A run of rough relaxations has up to four, with the time of all and the steps of the longest.", "run_times": ["rough r²SCAN relaxations of a search, in our DFT code, 12 runs (175 atoms): 130 to 484 s each on 8 vCPUs (AMD EPYC).", "rough r²SCAN bands, with their saddles and descents, in our DFT code, 48 runs (175 atoms): 89 to 3,098 s each on 8 vCPUs (AMD EPYC, Intel Xeon).", "r²SCAN saddle search and single point, in our DFT code, 6 runs (175 atoms): 225 to 602 s each on 8 vCPUs (AMD EPYC, Intel Xeon).", "single points in HSE06, DD-PBE0, HISS, with the search for lower states, in our DFT code, 9 runs (175 atoms): 677 to 2,452 s each on 16 vCPUs (AMD EPYC, Intel Xeon).", "HSE06 saddle search and single point, in our DFT code, 4 runs (175 atoms): 1,389 to 2,451 s each on 16 vCPUs (AMD EPYC, Intel Xeon).", "r²SCAN relaxation and single point, in our DFT code, 5 runs (175 atoms): 167 to 528 s each on 8 vCPUs (AMD EPYC, Intel Xeon).", "HSE06 relaxation and single point, in our DFT code, 4 runs (175 atoms): 441 to 1,532 s each on 16 vCPUs (AMD EPYC, Intel Xeon).", "the whole cell's rough r²SCAN force constants, by finite differences, in our DFT code, 7 runs (175 atoms): 12,530 to 16,074 s each on 4 vCPUs (AMD EPYC).", "HSE06 saddle search and single point, in our DFT code (175 atoms): 35 s on one H100.", "HSE06 relaxation and single point, in our DFT code (175 atoms): 25 s on one H100.", "single points in HSE06, DD-PBE0, HISS, with the search for lower states, in our DFT code (175 atoms): 63 s on one H100.", "the whole cell's rough r²SCAN force constants, by finite differences, in our DFT code (175 atoms): 218 s on one H100.", "single points in r²SCAN, HSE06, DD-PBE0, HISS, with the search for lower states, in our DFT code, 2 runs (175 atoms): 42 to 43 s each on one H100."]}